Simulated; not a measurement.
{"series": "Ions by the loss of Br from AlBrX2, in the gas", "what_changes": "the ligand X", "about": "These values are gathered from the members' own records, and the series may have further members that aren't given here. A pair of members is compared in the methods that have both. The methods disagree on it if two put it in opposite orders, each by more than any stated margin, and it's otherwise too close to tell if one is within that margin. Signs are counted likewise. A percentage is null where the mean size is within the margin. Agreement between methods doesn't show that they're right.", "quantities": [{"quantity": "the threshold at 0 K of dissociative attachment, with the electron on what is lost, in eV", "methods_and_checks": ["A threshold is the least energy that an electron has to bring for the parts at rest, with no barrier or resonance calculated, and a negative one means that the step gives out energy. Single points in PySCF, in a triple-zeta basis with diffuse functions (quadruple zeta for CCSD(T)), on ωB97X-D3(BJ) structures, with a shared spin–orbit shift and, unless the value is vertical, zero-point energy. A member may never have been made. Each ion has the lowest form that any start reached. Other isomers weren't searched for, and may lie lower. Thresholds of attachment aren't checked against measurements."], "members": [{"member": "e⁻ + AlH2Br → AlH2 + Br⁻ (X = H)", "ωB97M-V": 1.2, "PBE0-D3(BJ)": 1.07, "r²SCAN-D4": 1.05, "B2GP-PLYP-D3(BJ)": 1.16, "CCSD(T)": 1.16}, {"member": "e⁻ + AlMe2Br → AlMe2 + Br⁻ (X = Me)", "ωB97M-V": 1.36, "PBE0-D3(BJ)": 1.22, "r²SCAN-D4": 1.2, "B2GP-PLYP-D3(BJ)": 1.31, "CCSD(T)": 1.31}, {"member": "e⁻ + AlF2Br → AlF2 + Br⁻ (X = F)", "ωB97M-V": 1.04, "PBE0-D3(BJ)": 0.91, "r²SCAN-D4": 0.9, "B2GP-PLYP-D3(BJ)": 0.99, "CCSD(T)": 1.02}, {"member": "e⁻ + AlCl2Br → AlCl2 + Br⁻ (X = Cl)", "ωB97M-V": 1.0, "PBE0-D3(BJ)": 0.88, "r²SCAN-D4": 0.86, "B2GP-PLYP-D3(BJ)": 0.96, "CCSD(T)": 0.99}, {"member": "e⁻ + AlBrI2 → AlI2 + Br⁻ (X = I)", "ωB97M-V": 0.87, "PBE0-D3(BJ)": 0.76, "r²SCAN-D4": 0.73, "B2GP-PLYP-D3(BJ)": 0.83, "CCSD(T)": 0.86}], "agreement": {"margin": 0.05, "all methods": {"on_each_member's_sign": {"agree": 5, "disagree": 0}, "on_each_pair's_order": {"agree": 9, "disagree": 0, "too_close_to_tell": 1}}, "PBE0-D3(BJ) against ωB97M-V": {"on_each_member's_sign": {"agree": 5, "disagree": 0}, "on_each_pair's_order": {"agree": 9, "disagree": 0, "too_close_to_tell": 1}, "mean_difference": -0.126, "mean_absolute_difference_as_percent_of_the_mean_size": 11.5, "mean_absolute_difference_in_changes_between_members_as_percent_of_their_mean_size": 5.9}, "r²SCAN-D4 against ωB97M-V": {"on_each_member's_sign": {"agree": 5, "disagree": 0}, "on_each_pair's_order": {"agree": 9, "disagree": 0, "too_close_to_tell": 1}, "mean_difference": -0.146, "mean_absolute_difference_as_percent_of_the_mean_size": 13.3, "mean_absolute_difference_in_changes_between_members_as_percent_of_their_mean_size": 4.2}, "B2GP-PLYP-D3(BJ) against ωB97M-V": {"on_each_member's_sign": {"agree": 5, "disagree": 0}, "on_each_pair's_order": {"agree": 9, "disagree": 0, "too_close_to_tell": 1}, "mean_difference": -0.044, "mean_absolute_difference_as_percent_of_the_mean_size": 4.0, "mean_absolute_difference_in_changes_between_members_as_percent_of_their_mean_size": 2.5}, "CCSD(T) against ωB97M-V": {"on_each_member's_sign": {"agree": 5, "disagree": 0}, "on_each_pair's_order": {"agree": 9, "disagree": 0, "too_close_to_tell": 1}, "mean_difference": -0.026, "mean_absolute_difference_as_percent_of_the_mean_size": 2.4, "mean_absolute_difference_in_changes_between_members_as_percent_of_their_mean_size": 9.3}}}, {"quantity": "the threshold at 0 K of dissociative ionisation, in eV", "methods_and_checks": ["A threshold is the least energy that an electron has to bring for the parts at rest, with no barrier or resonance calculated, and a negative one means that the step gives out energy. Single points in PySCF, in a triple-zeta basis with diffuse functions (quadruple zeta for CCSD(T)), on ωB97X-D3(BJ) structures, with a shared spin–orbit shift and, unless the value is vertical, zero-point energy. A member may never have been made. Each ion has the lowest form that any start reached. Other isomers weren't searched for, and may lie lower. The check that follows covers only the members that are marked as within it. On 16 measured thresholds of dissociative ionisation (of halomethanes, three hydrides and three carbonyls), ωB97M-V is off by a mean of 0.25 eV (2.1%), which passes the limit of 3% that was set beforehand, as do its trends."], "members": [{"member": "e⁻ + AlH2Br → AlH2⁺ + Br + 2 e⁻ (X = H)", "ωB97M-V": 11.4, "PBE0-D3(BJ)": 11.55, "r²SCAN-D4": 11.67, "B2GP-PLYP-D3(BJ)": 11.45, "CCSD(T)": 11.52}, {"member": "e⁻ + AlMe2Br → AlMe2⁺ + Br + 2 e⁻ (X = Me)", "ωB97M-V": 10.59, "PBE0-D3(BJ)": 10.68, "r²SCAN-D4": 10.79, "B2GP-PLYP-D3(BJ)": 10.64, "CCSD(T)": 10.74}, {"member": "e⁻ + AlF2Br → AlF2⁺ + Br + 2 e⁻ (X = F)", "ωB97M-V": 12.84, "PBE0-D3(BJ)": 12.97, "r²SCAN-D4": 13.03, "B2GP-PLYP-D3(BJ)": 12.89, "CCSD(T)": 12.91}, {"member": "e⁻ + AlCl2Br → AlCl2⁺ + Br + 2 e⁻ (X = Cl)", "ωB97M-V": 11.97, "PBE0-D3(BJ)": 12.08, "r²SCAN-D4": 12.15, "B2GP-PLYP-D3(BJ)": 12.01, "CCSD(T)": 12.07}, {"member": "e⁻ + AlBrI2 → AlI2⁺ + Br + 2 e⁻ (X = I)", "ωB97M-V": 11.24, "PBE0-D3(BJ)": 11.3, "r²SCAN-D4": 11.35, "B2GP-PLYP-D3(BJ)": 11.19, "CCSD(T)": 11.27}], "agreement": {"margin": 0.05, "all methods": {"on_each_member's_sign": {"agree": 5, "disagree": 0}, "on_each_pair's_order": {"agree": 10, "disagree": 0}}, "PBE0-D3(BJ) against ωB97M-V": {"on_each_member's_sign": {"agree": 5, "disagree": 0}, "on_each_pair's_order": {"agree": 10, "disagree": 0}, "mean_difference": 0.108, "mean_absolute_difference_as_percent_of_the_mean_size": 0.9, "mean_absolute_difference_in_changes_between_members_as_percent_of_their_mean_size": 4.2}, "r²SCAN-D4 against ωB97M-V": {"on_each_member's_sign": {"agree": 5, "disagree": 0}, "on_each_pair's_order": {"agree": 10, "disagree": 0}, "mean_difference": 0.19, "mean_absolute_difference_as_percent_of_the_mean_size": 1.6, "mean_absolute_difference_in_changes_between_members_as_percent_of_their_mean_size": 6.5}, "B2GP-PLYP-D3(BJ) against ωB97M-V": {"on_each_member's_sign": {"agree": 5, "disagree": 0}, "on_each_pair's_order": {"agree": 10, "disagree": 0}, "mean_difference": 0.028, "mean_absolute_difference_as_percent_of_the_mean_size": 0.4, "mean_absolute_difference_in_changes_between_members_as_percent_of_their_mean_size": 4.0}, "CCSD(T) against ωB97M-V": {"on_each_member's_sign": {"agree": 5, "disagree": 0}, "on_each_pair's_order": {"agree": 10, "disagree": 0}, "mean_difference": 0.094, "mean_absolute_difference_as_percent_of_the_mean_size": 0.8, "mean_absolute_difference_in_changes_between_members_as_percent_of_their_mean_size": 5.5}}}, {"quantity": "the threshold at 0 K of dissociative attachment, with the electron on what remains, in eV", "methods_and_checks": ["A threshold is the least energy that an electron has to bring for the parts at rest, with no barrier or resonance calculated, and a negative one means that the step gives out energy. Single points in PySCF, in a triple-zeta basis with diffuse functions (quadruple zeta for CCSD(T)), on ωB97X-D3(BJ) structures, with a shared spin–orbit shift and, unless the value is vertical, zero-point energy. A member may never have been made. Each ion has the lowest form that any start reached. Other isomers weren't searched for, and may lie lower. Thresholds of attachment aren't checked against measurements."], "members": [{"member": "e⁻ + AlH2Br → AlH2⁻ + Br (X = H)", "ωB97M-V": 3.32, "PBE0-D3(BJ)": 3.34, "r²SCAN-D4": 3.45, "B2GP-PLYP-D3(BJ)": 3.47, "CCSD(T)": 3.31}, {"member": "e⁻ + AlMe2Br → AlMe2⁻ + Br (X = Me)", "ωB97M-V": 3.67, "PBE0-D3(BJ)": 3.71, "r²SCAN-D4": 3.81, "B2GP-PLYP-D3(BJ)": 3.74, "CCSD(T)": 3.58}, {"member": "e⁻ + AlF2Br → AlF2⁻ + Br (X = F)", "ωB97M-V": 2.19, "PBE0-D3(BJ)": 2.27, "r²SCAN-D4": 2.45, "B2GP-PLYP-D3(BJ)": 2.34, "CCSD(T)": 2.28}, {"member": "e⁻ + AlCl2Br → AlCl2⁻ + Br (X = Cl)", "ωB97M-V": 1.8, "PBE0-D3(BJ)": 1.92, "r²SCAN-D4": 2.1, "B2GP-PLYP-D3(BJ)": 1.95, "CCSD(T)": 1.9}, {"member": "e⁻ + AlBrI2 → AlI2⁻ + Br (X = I)", "ωB97M-V": 1.34, "PBE0-D3(BJ)": 1.48, "r²SCAN-D4": 1.65, "B2GP-PLYP-D3(BJ)": 1.52, "CCSD(T)": 1.46}], "agreement": {"margin": 0.05, "all methods": {"on_each_member's_sign": {"agree": 5, "disagree": 0}, "on_each_pair's_order": {"agree": 10, "disagree": 0}}, "PBE0-D3(BJ) against ωB97M-V": {"on_each_member's_sign": {"agree": 5, "disagree": 0}, "on_each_pair's_order": {"agree": 10, "disagree": 0}, "mean_difference": 0.08, "mean_absolute_difference_as_percent_of_the_mean_size": 3.2, "mean_absolute_difference_in_changes_between_members_as_percent_of_their_mean_size": 5.2}, "r²SCAN-D4 against ωB97M-V": {"on_each_member's_sign": {"agree": 5, "disagree": 0}, "on_each_pair's_order": {"agree": 10, "disagree": 0}, "mean_difference": 0.228, "mean_absolute_difference_as_percent_of_the_mean_size": 9.3, "mean_absolute_difference_in_changes_between_members_as_percent_of_their_mean_size": 8.4}, "B2GP-PLYP-D3(BJ) against ωB97M-V": {"on_each_member's_sign": {"agree": 5, "disagree": 0}, "on_each_pair's_order": {"agree": 10, "disagree": 0}, "mean_difference": 0.14, "mean_absolute_difference_as_percent_of_the_mean_size": 5.7, "mean_absolute_difference_in_changes_between_members_as_percent_of_their_mean_size": 3.6}, "CCSD(T) against ωB97M-V": {"on_each_member's_sign": {"agree": 5, "disagree": 0}, "on_each_pair's_order": {"agree": 10, "disagree": 0}, "mean_difference": 0.042, "mean_absolute_difference_as_percent_of_the_mean_size": 3.3, "mean_absolute_difference_in_changes_between_members_as_percent_of_their_mean_size": 8.6}}}]}